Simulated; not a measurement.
{"formula": "La4IrGe", "space_group": "C2/c", "property": "electric field gradients and quadrupole couplings", "method": {"name": "r²SCAN", "program": "our DFT code", "known_error": "In our tests on 74 crystals, none a known magnet or with a U, 83 quadrupole couplings lay typically 10% from the measured ones, but small ones can be far off, and in four salts with nearly degenerate d orbitals Fe's Mössbauer splittings were mostly 1.6 to 3 times too large."}, "notes": ["The gradients are for atoms at rest. Vzz is the tensor's principal value of largest size. A coupling is the size of eQVzz/h, for the isotope's tabulated quadrupole moment Q (Stone, IAEA, INDC(NDS)-0833, 2021). A site's number counts its element's sites in the structure's order. The gradients are calculated with harder PAW data than usual, which can change the gradients at elements other than Ir by about a tenth.", "Spin–orbit coupling is left out, which can move the gradients at and beside Ir. In our tests it moved some heavy elements' by next to nothing, and Bi's in Bi₂Se₃ by over half.", "The gradient at Ir is less sure than the known error says. In our repeats of gradients over 0.3 × 10²¹ V/m² that passed our other checks, our DFT code's and VASP's sizes differed by over a quarter at 17 of 48 sites of Ni and 12 of 44 of Ir, against 4% of all others."], "caution": "Some of these results are doubtful; see the notes after them.", "values": {"sites": {"La1": {"Vzz_1e21_V_per_m2": -9.05, "asymmetry": 0.53, "isotope": "139La", "quadrupole_coupling_size_MHz": 45.1, "highest_NQR_line_MHz": 9.38}, "La2": {"Vzz_1e21_V_per_m2": 8.47, "asymmetry": 0.81, "isotope": "139La", "quadrupole_coupling_size_MHz": 42.2, "highest_NQR_line_MHz": 8.42}, "Ge": {"Vzz_1e21_V_per_m2": 7.22, "asymmetry": 0.41, "isotope": "73Ge", "quadrupole_coupling_size_MHz": 34.2, "highest_NQR_line_MHz": 5.62}}}, "structure": {"cell": {"a": 9.055, "b": 14.329, "c": 6.382, "beta": 119.73}, "sites": [["La", "8f", 0.1209, 0.1871, 0.0802], ["La", "8f", 0.2157, 0.4359, 0.3107], ["Ir", "4e", 0, 0.0057, 0.25], ["Ge", "4e", 0, 0.6229, 0.25]], "relaxed_in": "r²SCAN", "starting_structure": "a calculated one from the Alexandria database"}, "ground_state": {"method": "r²SCAN", "program": "our DFT code", "energy_above_hull_meV_per_atom": 95, "magnetic_order": "ferromagnetic", "kind_of_order_is_decided_in_this_method": false}, "notes_on_the_results": {"notes": ["The run for the nuclei lost most of the crystal's weak moments, so its values aren't those of the magnetic state.", "At La1, La2 and Ge, a coarser mesh of k-points may change the gradient by up to a quarter, or by 0.04 × 10²¹ V/m² where it is small.", "Where the asymmetry is near 1, Vzz's sign and axis say little.", "The remaining notes are on the crystal's structure and ground state.", "The magnetic order is undecided, since a rougher run with opposed spins, which are slight within the atomic spheres, ended near or below parallel spins and wasn't followed up. DFT often gives a metal weak moments that the real one lacks, so this one's may not be real."]}, "run_times": {"this_property": ["Our DFT code, r²SCAN single point with electric field gradients, 2 runs (12 atoms, spin-polarised, 800 eV cutoff): 2.5 min (288 k-points) and 5.1 min (540 k-points) on 16 vCPUs (AMD EPYC).", "Our DFT code, r²SCAN single point, 2 runs (12 atoms, 288 k-points, spin-polarised): 3.0 to 5.2 min each on 16 vCPUs (Intel Xeon).", "Together these used 4.2 vCPU-hours."]}}